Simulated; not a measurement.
{"formula": "MoN", "space_group": "P6_3/mmc", "property": "core-level shift in X-ray photoemission", "of": {"line": "N 1s", "reference": "TiN, in space group 225"}, "method": {"name": "r²SCAN without spin–orbit coupling, with a core electron lifted to the Fermi level on one atom in a supercell of 72 atoms, and the valence electrons relaxed (ΔSCF). Our own script subtracts the reference crystal's result", "program": "VASP 6.6.1", "known_error": "In our tests on 43 lines of metals it missed the measured shifts by 0.3 eV on average, and Pd's and Pt's in intermetallics were about 0.6 too high."}, "notes": ["A positive shift is a higher binding energy than the reference's. The initial-state part is from the level's depth in the ground state, and the screening part is positive where the hole is screened less well than in the reference. Satellites, vibrations and surfaces are left out.", "The level's depth is from the crystal's own cell, and the screening part from two runs of the supercell with the same settings, with the hole and without. There the hole's atom is a species of its own, and the others may have softer PAW files.", "The reference was calculated at its measured structure.", "The remaining notes are on the crystal's structure and ground state.", "A measured crystal that otherwise matches it is reported with a distortion to a lower symmetry, which the calculated one lacks."], "caution": "The crystal's structure or ground state is in some doubt; see the notes after the results.", "structure": {"cell": {"a": 2.847, "c": 5.673}, "sites": [["Mo", "2a", 0, 0, 0], ["N", "2c", "1/3", "2/3", 0.25]], "relaxed_in": "r²SCAN", "starting_structure": "a calculated one from the Materials Project"}, "values": {"binding_energy_from_the_fermi_level_eV": 397.56, "binding_energy_shift_eV": 0.39, "initial_state_part_eV": 0.59, "screening_part_eV": -0.2, "counted_from": "the Fermi level", "reference_counted_from": "the Fermi level"}, "ground_state": {"method": "r²SCAN", "program": "our DFT code", "energy_above_hull_meV_per_atom": 60, "magnetic_order": "none"}, "notes_on_the_results": {"notes": ["The remaining notes are on the crystal's structure and ground state.", "Another structure of this formula, a measured one (COD 1532798) in space group P6_3mc, lies 27 meV per atom below the crystal."]}, "run_times": {"this_property": ["VASP, r²SCAN ground state with its core levels, 2 runs: 46 s (2 atoms, 22×22×22 k-mesh) and 56 s (4 atoms, 6,348 k-points) on 16 vCPUs.", "VASP, r²SCAN ΔSCF core-level binding energy from a ground state and a core-hole run, 2 runs: 6.1 min (54 atoms, 4×4×4 k-mesh) and 13 min (72 atoms, 48 k-points) on 16 vCPUs (AMD EPYC).", "Together these used 5.7 vCPU-hours.", "Its runs, timed or not, include those on its reference."]}}